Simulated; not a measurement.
{"formula": "Zn2Ge3O8", "space_group": "P4_332", "property": "core-level binding energy in X-ray photoemission", "of": {"line": "O 1s"}, "method": {"name": "HSE06 without the valence electrons' spin–orbit coupling, with a core electron taken out of one atom in a supercell of 104 atoms, and the valence electrons relaxed (ΔSCF)", "program": "dft", "known_error": "In our tests without moments, this calculation in HSE06 missed 25 measured lines of B to Ti by 0.45 eV on average, mostly on the low side."}, "notes": ["The hole leaves the supercell charged. The DFT code adds 0.54 eV for its periodic images, with the electrons' permittivity of 3.7 that it gives in r²SCAN.", "Counted from the valence band's top, an energy tells as much of that top as of the atom's charge, and a spectrum that is counted from the Fermi level would lie higher.", "The sites of O are numbered as the structure lists them, and a value without a site is the mean over its atoms.", "The energies are the calculation's own, with no measured line to set their scale. In the supercell, the DFT code's search for a lower state of the electrons was off. Satellites, vibrations and surfaces are left out.", "The remaining notes are on the crystal's structure and ground state.", "The gap in r²SCAN is typically 20 to 30% too narrow, by our tests."], "structure": {"cell": {"a": 8.217}, "sites": [["Zn", "8c", 0.0027, 0.0027, 0.0027], ["Ge", "12d", 0.125, 0.3714, 0.8786], ["O", "8c", 0.3877, 0.3877, 0.3877], ["O", "24e", 0.0986, 0.1394, 0.3959]], "relaxed_in": "r²SCAN", "starting_structure": "a calculated one from the Materials Project"}, "values": {"binding_energy_from_the_valence_band_top_eV": 527.07, "binding_energy_from_the_valence_band_top_by_site_eV": {"O1": 527.32, "O2": 526.99}, "counted_from": "the valence band's top"}, "ground_state": {"method": "r²SCAN", "program": "dft", "energy_above_hull_meV_per_atom": 5, "magnetic_order": "none"}, "notes_on_the_results": {"notes": ["The same calculation in plain r²SCAN gives a mean of 528.63 eV. Part of that difference is the core's own, and alike in all of the element's crystals."]}, "run_times": {"this_property": ["HSE06 single point (52 atoms, 2×2×2 k-mesh): 92 s on 16 vCPUs (AMD EPYC).", "r²SCAN DFPT permittivity and Born charges with their ground state (52 atoms, 3×3×3 k-mesh, 4×4×4 k-mesh for the field's response in a reduced basis): 2.5 min on 16 vCPUs (AMD EPYC).", "pydefect, image-charge correction: 2 s on 4 vCPUs (AMD EPYC).", "HSE06 ΔSCF core-level binding energy from a ground state and a spin-polarised core-hole run, 2 runs (104 atoms, 4 k-points): 8.3 to 47 min each on 32 vCPUs (AMD EPYC).", "r²SCAN single point (52 atoms, 2×2×2 k-mesh): 9 s on 4 vCPUs (AMD EPYC).", "r²SCAN ΔSCF core-level binding energy from a ground state and a spin-polarised core-hole run, 2 runs (104 atoms, 4 k-points): 42 to 60 s each on 16 vCPUs (AMD EPYC).", "Together these used 31 vCPU-hours."]}}